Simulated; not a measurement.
{"formula": "AgBr", "space_group": "Fm-3m", "property": "the elastic constants, and the bulk, shear and Young's moduli", "method": {"name": "small strains, starting from the crystal as relaxed in r²SCAN+D3", "program": "our DFT code", "run_in": "r²SCAN+D3", "as_run": ["Our DFT code strained the relaxed crystal, in r²SCAN+D3."], "in_general": "The cell is strained slightly along each independent direction, its atoms are relaxed, and the elastic constants are read from the stresses, in the ground state's own method and magnetic order. The moduli are Hill's means for a dense polycrystal at 0 K. They say how a perfect crystal gives at first, and nothing of when it yields or breaks. Our DFT code, VASP or ABINIT gives the forces and stresses, and our own scripts fit the constants to them. Outside our DFT code they also relax the atoms, and they correct VASP's stress for its cutoff."}, "notes": ["Our DFT code strained the relaxed crystal, in r²SCAN+D3."], "values": {"bulk_modulus_in_GPa": 49, "shear_modulus_in_GPa": 11, "Young's_modulus_in_GPa": 30}, "structure": {"cell": {"a": 5.74}, "sites": [["Ag", "4a", 0, 0, 0], ["Br", "4b", 0.5, 0.5, 0.5]], "relaxed_in": "r²SCAN+D3", "starting_structure": "a measured one from the Crystallography Open Database"}, "notes_on_the_results": {"notes": ["Elastic constants in GPa (atoms relaxed under strains of about 1%): C₁₁ = 74.7, C₁₂ = 36.1, C₄₄ = 7.1.", "A polycrystal, by Hill's mean: bulk modulus 48.9 GPa, shear modulus 10.7 GPa, Young's modulus 30.0 GPa, Poisson's ratio 0.40."]}, "run_times": {"this_calculation": ["Our DFT code, r²SCAN+D3 relaxation in a fixed cell for the elastic constants, 2 runs (2 atoms, 7×7×7 k-mesh, 1 step): 3 s each on 4 vCPUs (Intel Xeon)."]}}